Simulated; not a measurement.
{"formula": "KIO4", "space_group": "I4_1/a", "property": "point defect", "of": {"defect": "F on O's site"}, "method": {"name": "r²SCAN supercell at one k-point, searched from several starting structures in PBEsol, relaxed in VASP, given its energies by single points in our DFT code, corrected for its size, and set against HSE06's band edges", "program": "VASP 6.6.1 for the supercells' structures, with our DFT code for their energies, our DFT code for the band edges and the permittivity, and pydefect 0.10.1 for the correction", "known_error": "Twenty donors' levels were 0.15 eV from measured ones on average, but the seven deeper than 0.1 eV were 0.4 off and the worst 1.4; formation energies were 0.5 eV off for Schottky and Frenkel pairs, nearly all in halides, and a like calculation of neutral oxygen vacancies was 0.8 eV off. All those tests but the oxygen vacancies' had VASP's energies for the supercells, and not our DFT code's. The cells weren't relaxed again in our DFT code, which would usually change the energies only slightly. A capture's relaxation and emission peak are more sensitive to that."}, "notes": ["Charges from +1 to −1 were calculated, in a supercell of 60 atoms whose images lie 11.0 Å apart. There, at one mean-value k-point, away from Γ, VASP relaxed eleven defect structures with PBEsol, and then, with r²SCAN, the best at each charge that the defect held. A relaxation stops, often at its first step in the second functional, once it is predicted to gain under 4 meV more in the first or 8 meV in the second, and that gain is counted. One that runs out of steps may have up to 50 meV left. The size correction (after Kumagai and Oba) uses a static permittivity of 5.4 to 5.9 by axis.", "The remaining notes are on the crystal's structure and ground state.", "The gap in r²SCAN is typically 20 to 30% too narrow, by our tests."], "caution": "Some of these results are doubtful; see the notes after them.", "values": {"host_band_gap_eV": 4.44, "stable_charges": [1, 0, -1], "transition_levels": [{"charges": "+1/0", "above_valence_band_eV": 2.4, "below_conduction_band_eV": 2.03}, {"charges": "0/-1", "above_valence_band_eV": 2.68, "below_conduction_band_eV": 1.76}], "formation_energy_with_fermi_level_at_valence_band_top_eV": {"+1": -1.51, "0": 0.9, "-1": 3.57}, "formation_energy_with_fermi_level_in_mid_gap_eV": null, "growth_for_these_energies": {"chemical_potentials_from_elements_at_0_K_eV": {"F": -2.16, "O": 0.0}, "in_equilibrium_with": ["the phases into which the crystal would decompose, in its place", "solid KIO₃ from the Materials Project", "solid KIO₂F₂ from the Materials Project"]}, "unpaired_electrons": {"+1": 0, "0": 1, "-1": 0}}, "structure": {"origin_choice": 2, "cell": {"a": 5.746, "c": 12.481}, "sites": [["K", "4a", 0, 0.25, 0.125], ["I", "4b", 0, 0.25, 0.625], ["O", "16f", 0.1334, 0.0314, 0.7046]], "relaxed_in": "r²SCAN", "starting_structure": "a calculated one from the Materials Project"}, "ground_state": {"method": "r²SCAN", "program": "our DFT code", "energy_above_hull_meV_per_atom": 78, "magnetic_order": "none"}, "notes_on_the_results": {"notes": ["Aligned by the mean electrostatic potential, HSE06's valence-band top lies 0.85 eV below r²SCAN's, and its conduction-band bottom 0.45 eV above r²SCAN's, whose gap is 3.14 eV with the supercell's settings. These values leave out spin–orbit coupling, which hardly changes the ground state's gap. Unless it is said below, a deep level stays put while those edges move, so its depth changes by that edge's shift.", "The formation energies and levels are from single points in our DFT code with r²SCAN, at the same k-point, on the structures that VASP relaxed: the perfect cell's and the defect's at charges of +1, 0 and −1. The elements' energies are our DFT code's too, as the chemical potentials are. The structures, the spins, the orbitals that decide which states count and the relaxation that follows a capture are VASP's. So are r²SCAN's own gap and band edges above, and the energy by which the perfect crystal traps a carrier, which therefore compares only roughly with the energies here.", "At a charge of +1, it has 1 I at 1.90 Å, where O had 1 I at 1.78 Å, and lies 0.5 Å off the site. At a charge of 0, with one unpaired electron and 95% of the atoms' spin on three O, one F and one I, it has 1 I at 2.13 Å and 2 K at 2.64 Å, where O had 1 I at 1.78 Å and 1 K at 2.78 Å, and lies 0.4 Å off the site. At a charge of −1, it has 1 I at 2.16 Å, 3 O at 2.51 to 2.59 Å and 2 K at 2.58 to 2.67 Å, where O had 1 I at 1.78 Å and 2 K at 2.78 to 2.84 Å (of which 1 I is now 2.83 Å away), and lies 1.1 Å off the site.", "By these energies the crystal can't form from I₂ and O₂ at 1000 K and 1 bar (−1.06 eV for I and −1.10 eV for O), so, of the growths that its competing phases allow, the one that needs the least of those gases is taken, whether or not it is the best. These energies put the crystal 73 meV per atom above its competing phases of other formulas, so it is taken as level with them, which narrows the chemical potentials' range or fixes them.", "With the Fermi level less than 1.51 eV above the valence-band top, or less than 0.86 eV below the conduction-band bottom, its energy is below zero, so it would form until it had pushed the Fermi level back. No growth is in equilibrium with so unstable a crystal. Its own atoms' chemical potentials are on average 0.07 eV higher than those that are used, and one element's may be many times that, which would shift the formation energies, but not the levels.", "Only the nearest neighbours are listed, so longer bonds may be left out. HSE06 often makes so wide a gap too narrow, by a few tenths of an eV or, in the widest, by over 2 eV, so levels may lie further from one edge or both than is given, and one just inside the true gap may be missed. The edges' error also passes into the formation energies of charged states, and of those with a shallow or localised carrier.", "At one or more charges, the potentials at the distant atoms, on which the correction for the supercell's size is aligned, disagree among themselves. So that correction is unusually uncertain there, and the values that it's likeliest to spoil aren't given."]}, "run_times": {"this_property": ["Our DFT code, r²SCAN single point (12 atoms, 4×4×4 k-mesh): 11 s on 4 vCPUs (Intel Xeon).", "Our DFT code, HSE06 single point with band energies (12 atoms, 32 k-points, bands at 1 k-point): 17 s on 16 vCPUs (AMD EPYC).", "Our DFT code, r²SCAN single point with band energies (12 atoms, 5×5×5 k-mesh, bands at 4 k-points): 13 s on 4 vCPUs (Intel Xeon).", "Our DFT code, r²SCAN DFPT Γ-point phonons, permittivity and Born charges with their ground state (12 atoms, 4×4×4 k-mesh, further k-points of its own for the field's response): 17 s on 16 vCPUs (AMD EPYC).", "pydefect, finite-size charge corrections, 12 runs: 2 to 3 s each on 4 vCPUs (AMD EPYC), summing to 26 s.", "Our DFT code, r²SCAN single point, 4 runs (60 atoms, 1 k-point): from 34 s (charged cell) to 77 s (spin-polarised) on 4 vCPUs (Intel Xeon), summing to 3.1 min.", "Its runs, timed or not, include those on the perfect crystal, and any on an element, but not those behind its hull of competing phases."]}}